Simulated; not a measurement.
{"formula": "BaCu2SnS4", "space_group": "P3_121", "property": "point defect", "of": {"defect": "F on S's site", "site": ["S", "6c", 0.0601, 0.5582, 0.0469]}, "method": {"name": "HSE06 supercell at one k-point, with the atoms held where r²SCAN left them after a search in PBEsol, and corrected for its size", "program": "VASP 6.6.1, with our DFT code for the band gap and the permittivities, and pydefect 0.10.1 for the correction"}, "notes": ["Only the nearest neighbours are listed, so longer bonds may be left out.", "The remaining notes are on the crystal's structure and ground state.", "r²SCAN puts Cu's and Ag's filled d levels too high, so such a compound's gap is typically 0.6 to 1.1 eV too narrow, and can close."], "structure": {"cell": {"a": 6.389, "c": 15.718}, "sites": [["Ba", "3a", 0.4261, 0, "1/3"], ["Cu", "6c", 0.0635, 0.4321, 0.4214], ["Sn", "3b", 0.2945, 0, "5/6"], ["S", "6c", 0.0601, 0.5582, 0.0469], ["S", "6c", 0.1124, 0.7653, 0.502]], "relaxed_in": "r²SCAN", "starting_structure": "a calculated one from the Materials Project"}, "values": {"host_band_gap_eV": 1.6, "stable_charges": [1, -1], "transition_levels": [{"charges": "+1/-1", "above_valence_band_eV": 0.96, "below_conduction_band_eV": 0.64}]}, "ground_state": {"method": "r²SCAN", "program": "our DFT code", "energy_above_hull_meV_per_atom": 0, "magnetic_order": "none"}, "notes_on_the_results": {"notes": ["Charges from +1 to −1 were calculated, in a supercell of 72 atoms whose images lie 11.1 Å apart. There, at one mean-value k-point, away from Γ, VASP relaxed 14 defect structures with PBEsol, and then, with r²SCAN, the best at each charge that the defect held. A relaxation stops, often at its first step in the second functional, once it is predicted to gain under 4 meV more in the first or 8 meV in the second, and that gain is counted. One that runs out of steps may have up to 50 meV left. The size correction (after Kumagai and Oba) uses a static permittivity of 11.2 to 11.8 by axis. Of two sites it is on the one that is lowest at a charge of +1, by 0.07 eV in PBEsol. Its other charges were started only there, and on another site its levels may differ.", "VASP then ran HSE06 on three of the defect's structures and on the perfect cell, with the atoms held. Those are the states that were stable in r²SCAN or might become so, and the hybrid hasn't tested any other charge. The valence-band top is the perfect cell's highest level, moved by r²SCAN's step from its k-point to the true top, and the gap of 1.6 eV is HSE06's by our DFT code. These values leave out spin–orbit coupling, which narrows the ground state's gap by 0.02 eV.", "As the Fermi level rises through the gap, the defect's charge goes from +1 to −1. (+1/−1) lies 0.96 eV above the valence-band top and 0.64 eV below the conduction-band bottom. It takes more than one electron at once (negative U), and there the charge 0 lies 0.43 eV higher.", "Counting from the valence-band top, the study from r²SCAN's energies, in the same gap, has (+1/−1) at 0.88 eV.", "At a charge of +1, it has 1 Sn at 2.02 Å and 1 Ba at 3.19 Å, where S had 2 Cu at 2.32 to 2.37 Å, 1 Sn at 2.43 Å and 2 Ba at 3.24 to 3.32 Å (of which 1 Ba is now 3.51 Å away and 2 Cu are now 3.09 to 3.17 Å away), and lies 0.6 Å off the site. At a charge of −1, it has 1 Cu at 2.04 Å and 1 Ba at 2.48 Å, where S had 2 Cu at 2.32 to 2.37 Å, 1 Sn at 2.43 Å and 2 Ba at 3.24 to 3.32 Å (of which 1 Ba is now 4.33 Å away, 1 Cu is now 3.62 Å away and 1 Sn is now 3.35 Å away), and lies 1.6 Å off the site."], "on_the_method": {"known_error": "Twenty donors' levels were 0.13 eV from measured ones on average, but the eight deeper than 0.1 eV were 0.3 off and the worst 1.2."}}, "run_times": {"this_property": ["Our DFT code, HSE06 single point with band energies (24 atoms, 36 k-points, bands at 1 k-point): 5.0 min on 16 vCPUs (AMD EPYC).", "Our DFT code, r²SCAN single point with band energies (24 atoms, 50 k-points, bands at 4 k-points): 34 s on 4 vCPUs (AMD EPYC).", "Our DFT code, r²SCAN DFPT Γ-point phonons, permittivity and Born charges with their ground state (24 atoms, 72 k-points, further k-points of its own for the field's response): 6.9 min on 16 vCPUs (Intel Xeon 6975P-C).", "pydefect, finite-size charge corrections, 26 runs: 2 to 5 s each on 4 vCPUs (AMD EPYC), summing to 89 s.", "Its runs, timed or not, include those on the perfect crystal, and the semilocal search for the defect's structures."]}}